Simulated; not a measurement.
{"formula": "Dy2Zn(SO4)2(TeO3)2", "space_group": "P-1", "property": "dielectric response", "method": {"name": "r²SCAN perturbation theory, at 0 K", "program": "our DFT code", "known_error": "In our tests against measurements, in r²SCAN, electronic permittivities of main-group and closed-shell compounds were typically 4% too high (65 crystals), and static ones under 20 were 4% off (85, mostly measured at room temperature); in oxides with 4f in the core, three electronic ones were within 7% and four static ones under 30 were 1 to 22% off."}, "notes": ["The indices and the reflectance, at normal incidence, hold well below the gap and above the vibrations, and the polarisability is by Clausius and Mossotti's relation. A single permittivity is a mean over directions, and the single index and the reflectance follow from the mean electronic permittivity. The principal indices are listed lowest first, and the birefringence is their spread.", "Tensors have x along a and y in the plane of a and b, and a Born tensor is that of the atom at its site's listed position, with a row for each direction of the field. An element's sites are numbered in the structure's order.", "The listed frequencies are harmonic, at Γ and transverse, with each degenerate set given once. Stability away from Γ wasn't calculated.", "The values leave out spin–orbit coupling.", "The remaining notes are on the crystal's structure and ground state.", "Dy is calculated as trivalent, with its 4f electrons held in the core, so their moment and levels are left out. Its PAW file is pslibrary's, regenerated with an added f projector that was set by agreement with VASP.", "The gap in r²SCAN is usually too narrow, but the 4f levels that are left out, above all Pr's and Tb's, can really lie inside a wide gap, and make the real one narrower still.", "The ground state's values with spin–orbit coupling are our DFT code's without it, plus the changes that VASP finds in r²SCAN, since our DFT code can't add it with our PAW files that hold 4f electrons in the core."], "values": {"static_permittivity": 9.15, "electronic_permittivity": 3.31, "ionic_permittivity": 5.84, "refractive_index": 1.82, "principal_refractive_indices": [1.759, 1.832, 1.863], "birefringence": 0.105, "reflectance_below_the_gap": 0.084, "electronic_polarisability_Å3_per_formula_unit": 29.5, "static_permittivity_tensor": [[10.4, 0.66, -0.55], [0.66, 8.01, -0.47], [-0.55, -0.47, 9.04]], "electronic_permittivity_tensor": [[3.47, 0.02, 0.01], [0.02, 3.19, -0.13], [0.01, -0.13, 3.26]], "born_charges_e": [{"site": "Dy", "mean": 4.11, "tensor": [[4.43, -0.1, 0.11], [0.19, 3.85, 0.29], [-0.05, -0.07, 4.06]]}, {"site": "Zn", "mean": 2.44, "tensor": [[2.72, 0.05, -0.22], [-0.27, 2.28, -0.4], [-0.07, 0.2, 2.32]]}, {"site": "Te", "mean": 3.42, "tensor": [[4.01, 0.15, -0.06], [0.16, 3.07, -0.69], [0.15, -0.72, 3.19]]}, {"site": "S", "mean": 3.82, "tensor": [[3.69, -0.01, 0.36], [-0.31, 3.89, 0.54], [-0.04, 0.6, 3.87]]}, {"site": "O1", "mean": -1.61, "tensor": [[-1.63, -0.34, -0.41], [-0.43, -1.95, -0.08], [-0.35, -0.11, -1.23]]}, {"site": "O2", "mean": -1.74, "tensor": [[-1.27, 0.04, -0.15], [0.14, -1.74, -0.96], [-0.05, -0.95, -2.2]]}, {"site": "O3", "mean": -1.72, "tensor": [[-1.41, 0.15, -0.64], [0.25, -2.06, 0.42], [-0.58, 0.38, -1.71]]}, {"site": "O4", "mean": -1.95, "tensor": [[-1.66, 0.07, 0.88], [-0.39, -1.98, 0.87], [0.89, 0.47, -2.2]]}, {"site": "O5", "mean": -1.85, "tensor": [[-2.07, 0.61, 0.36], [0.44, -1.71, 0.22], [-0.08, 0.64, -1.78]]}, {"site": "O6", "mean": -2.0, "tensor": [[-2.91, -1.05, -0.91], [-0.5, -1.26, -0.1], [-0.45, -0.1, -1.81]]}, {"site": "O7", "mean": -1.72, "tensor": [[-2.54, 0.45, 0.59], [0.59, -1.26, -0.31], [0.59, -0.25, -1.35]]}], "infrared_active_frequencies_cm-1": [95, 101, 121, 131, 147, 165, 171, 179, 193, 195, 208, 228, 247, 253, 289, 365, 409, 426, 476, 484, 585, 597, 632, 659, 701, 769, 996, 1062, 1132, 1165], "permittivity_that_each_adds": [0.11, 0.07, 0.21, 0.28, 0.48, 0.65, 0.33, 0.26, 0.48, 0.33, 0.41, 0.33, 0.2, 0.16, 0.33, 0.06, 0.04, 0.07, 0.18, 0.01, 0.03, 0.05, 0.23, 0.05, 0.14, 0.06, 0.02, 0.06, 0.1, 0.1], "other_optical_frequencies_cm-1": [68, 88, 100, 117, 135, 142, 155, 167, 170, 188, 196, 217, 222, 265, 315, 363, 418, 433, 459, 485, 594, 601, 646, 659, 713, 782, 1010, 1093, 1136, 1154], "highest_polar_longitudinal_frequency_cm-1": 1229}, "structure": {"cell": {"a": 5.246, "b": 7.798, "c": 8.077, "alpha": 64.27, "beta": 73.23, "gamma": 85.52}, "sites": [["Dy", "2i", 0.0782, 0.2515, 0.5175], ["Zn", "1a", 0, 0, 0], ["Te", "2i", 0.4843, 0.7264, 0.1616], ["S", "2i", 0.2394, 0.7534, 0.7491], ["O", "2i", 0.1079, 0.5911, 0.7524], ["O", "2i", 0.1323, 0.7705, 0.9302], ["O", "2i", 0.1784, 0.924, 0.587], ["O", "2i", 0.2491, 0.5601, 0.395], ["O", "2i", 0.2489, 0.9231, 0.1676], ["O", "2i", 0.2789, 0.1937, 0.7473], ["O", "2i", 0.4708, 0.2675, 0.2861]], "relaxed_in": "r²SCAN", "starting_structure": "a calculated one from the Materials Project"}, "ground_state": {"method": "r²SCAN", "program": "our DFT code", "energy_above_hull_meV_per_atom": 0, "magnetic_order_without_4f_moments": "none"}, "notes_on_the_results": {"notes": ["Of the 5.84 that the ions add to the mean permittivity, 0.65 comes from the vibration at 165 cm⁻¹ (kinetic energy 62% O, 18% Dy and 10% S), 0.48 from that at 193 cm⁻¹ (64% O, 18% Dy and 12% Zn) and 0.48 from that at 147 cm⁻¹ (41% O, 25% Zn, 20% Te and 13% Dy). The lowest vibration that adds 0.1 or more is at 95 cm⁻¹ (50% O, 17% Te, 14% Zn and 13% S), and adds 0.11. The polar vibrations' mean frequency, weighted by what each adds and taken over inverse squares, is 188 cm⁻¹.", "The lowest optical vibration's kinetic energy is 48% O and 35% Dy, and the highest one's 55% O and 45% S.", "The structure's symmetry forbids piezoelectricity."]}, "run_times": {"this_property": ["Our DFT code, r²SCAN DFPT Γ-point phonons, permittivity and Born charges with their ground state (21 atoms, 45 k-points): 15 min on 16 vCPUs (AMD EPYC)."]}}